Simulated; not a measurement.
{"series": "Ions by the loss of H from GeH(NMe2)ₙ, in the gas", "what_changes": "the number of NMe2 ligands, n", "about": "These values are gathered from the members' own records, and the series may have further members that aren't given here. A pair of members is compared in the methods that have both. The methods disagree on it if two put it in opposite orders, each by more than any stated margin, and it's otherwise too close to tell if one is within that margin. Signs are counted likewise. A percentage is null where the mean size is within the margin. Agreement between methods doesn't show that they're right.", "quantities": [{"quantity": "the threshold at 0 K of dissociative attachment, with the electron on what is lost, in eV", "methods_and_checks": ["A threshold is the least energy that an electron has to bring for the parts at rest, with no barrier or resonance calculated, and a negative one means that the step gives out energy. Single points in PySCF, in a triple-zeta basis with diffuse functions (quadruple zeta for CCSD(T)), on ωB97X-D3(BJ) structures, with a shared spin–orbit shift and, unless the value is vertical, zero-point energy. A member may never have been made. Each ion has the lowest form that any start reached. Other isomers weren't searched for, and may lie lower. Thresholds of attachment aren't checked against measurements."], "members": [{"member": "e⁻ + GeH → Ge + H⁻", "note": "One determinant may give only part of the spin–orbit lowering of the free Ge, so thresholds that produce it may be too high.", "ωB97M-V": 2.04, "PBE0-D3(BJ)": 2.15, "r²SCAN-D4": 2.13, "B2GP-PLYP-D3(BJ)": 2.23, "CCSD(T)": 2.07}, {"member": "e⁻ + GeH(NMe2) → Ge(NMe2) + H⁻", "ωB97M-V": 2.18, "PBE0-D3(BJ)": 2.25, "r²SCAN-D4": 2.19, "B2GP-PLYP-D3(BJ)": 2.36, "CCSD(T)": 2.25}, {"member": "e⁻ + GeH(NMe2)2 → Ge(NMe2)2 + H⁻", "ωB97M-V": 0.5, "PBE0-D3(BJ)": 0.76, "r²SCAN-D4": 0.76, "B2GP-PLYP-D3(BJ)": 0.73, "CCSD(T)": 0.56}], "agreement": {"margin": 0.05, "all methods": {"on_each_member's_sign": {"agree": 3, "disagree": 0}, "on_each_pair's_order": {"agree": 3, "disagree": 0}}, "PBE0-D3(BJ) against ωB97M-V": {"on_each_member's_sign": {"agree": 3, "disagree": 0}, "on_each_pair's_order": {"agree": 3, "disagree": 0}, "mean_difference": 0.147, "mean_absolute_difference_as_percent_of_the_mean_size": 9.3, "mean_absolute_difference_in_changes_between_members_as_percent_of_their_mean_size": 11.3}, "r²SCAN-D4 against ωB97M-V": {"on_each_member's_sign": {"agree": 3, "disagree": 0}, "on_each_pair's_order": {"agree": 3, "disagree": 0}, "mean_difference": 0.12, "mean_absolute_difference_as_percent_of_the_mean_size": 7.6, "mean_absolute_difference_in_changes_between_members_as_percent_of_their_mean_size": 14.9}, "B2GP-PLYP-D3(BJ) against ωB97M-V": {"on_each_member's_sign": {"agree": 3, "disagree": 0}, "on_each_pair's_order": {"agree": 3, "disagree": 0}, "mean_difference": 0.2, "mean_absolute_difference_as_percent_of_the_mean_size": 12.7, "mean_absolute_difference_in_changes_between_members_as_percent_of_their_mean_size": 3.0}, "CCSD(T) against ωB97M-V": {"on_each_member's_sign": {"agree": 3, "disagree": 0}, "on_each_pair's_order": {"agree": 3, "disagree": 0}, "mean_difference": 0.0533, "mean_absolute_difference_as_percent_of_the_mean_size": 3.4, "mean_absolute_difference_in_changes_between_members_as_percent_of_their_mean_size": 2.4}}}, {"quantity": "the threshold at 0 K of dissociative ionisation, in eV", "methods_and_checks": ["A threshold is the least energy that an electron has to bring for the parts at rest, with no barrier or resonance calculated, and a negative one means that the step gives out energy. Single points in PySCF, in a triple-zeta basis with diffuse functions (quadruple zeta for CCSD(T)), on ωB97X-D3(BJ) structures, with a shared spin–orbit shift and, unless the value is vertical, zero-point energy. A member may never have been made. Each ion has the lowest form that any start reached. Other isomers weren't searched for, and may lie lower. The check that follows covers only the members that are marked as within it. On 16 measured thresholds of dissociative ionisation (of halomethanes, three hydrides and three carbonyls), ωB97M-V is off by a mean of 0.25 eV (2.1%), which passes the limit of 3% that was set beforehand, as do its trends."], "members": [{"member": "e⁻ + GeH → Ge⁺ + H + 2 e⁻", "ωB97M-V": 10.46, "PBE0-D3(BJ)": 10.56, "r²SCAN-D4": 10.76, "B2GP-PLYP-D3(BJ)": 10.45, "CCSD(T)": 10.59}, {"member": "e⁻ + GeH(NMe2) → Ge(NMe2)⁺ + H + 2 e⁻", "ωB97M-V": 9.34, "PBE0-D3(BJ)": 9.33, "r²SCAN-D4": 9.44, "B2GP-PLYP-D3(BJ)": 9.26, "CCSD(T)": 9.41}, {"member": "e⁻ + GeH(NMe2)2 → Ge(NMe2)2⁺ + H + 2 e⁻", "ωB97M-V": 8.62, "PBE0-D3(BJ)": 8.55, "r²SCAN-D4": 8.56, "B2GP-PLYP-D3(BJ)": 8.56, "CCSD(T)": 8.71}], "agreement": {"margin": 0.05, "all methods": {"on_each_member's_sign": {"agree": 3, "disagree": 0}, "on_each_pair's_order": {"agree": 3, "disagree": 0}}, "PBE0-D3(BJ) against ωB97M-V": {"on_each_member's_sign": {"agree": 3, "disagree": 0}, "on_each_pair's_order": {"agree": 3, "disagree": 0}, "mean_difference": 0.00667, "mean_absolute_difference_as_percent_of_the_mean_size": 0.6, "mean_absolute_difference_in_changes_between_members_as_percent_of_their_mean_size": 9.2}, "r²SCAN-D4 against ωB97M-V": {"on_each_member's_sign": {"agree": 3, "disagree": 0}, "on_each_pair's_order": {"agree": 3, "disagree": 0}, "mean_difference": 0.113, "mean_absolute_difference_as_percent_of_the_mean_size": 1.6, "mean_absolute_difference_in_changes_between_members_as_percent_of_their_mean_size": 19.6}, "B2GP-PLYP-D3(BJ) against ωB97M-V": {"on_each_member's_sign": {"agree": 3, "disagree": 0}, "on_each_pair's_order": {"agree": 3, "disagree": 0}, "mean_difference": -0.05, "mean_absolute_difference_as_percent_of_the_mean_size": 0.5, "mean_absolute_difference_in_changes_between_members_as_percent_of_their_mean_size": 3.8}, "CCSD(T) against ωB97M-V": {"on_each_member's_sign": {"agree": 3, "disagree": 0}, "on_each_pair's_order": {"agree": 3, "disagree": 0}, "mean_difference": 0.0967, "mean_absolute_difference_as_percent_of_the_mean_size": 1.0, "mean_absolute_difference_in_changes_between_members_as_percent_of_their_mean_size": 3.3}}}, {"quantity": "the threshold at 0 K of dissociative attachment, with the electron on what remains, in eV", "methods_and_checks": ["A threshold is the least energy that an electron has to bring for the parts at rest, with no barrier or resonance calculated, and a negative one means that the step gives out energy. Single points in PySCF, in a triple-zeta basis with diffuse functions (quadruple zeta for CCSD(T)), on ωB97X-D3(BJ) structures, with a shared spin–orbit shift and, unless the value is vertical, zero-point energy. A member may never have been made. Each ion has the lowest form that any start reached. Other isomers weren't searched for, and may lie lower. Thresholds of attachment aren't checked against measurements."], "members": [{"member": "e⁻ + GeH → Ge⁻ + H", "ωB97M-V": 1.65, "PBE0-D3(BJ)": 1.42, "r²SCAN-D4": 1.37, "B2GP-PLYP-D3(BJ)": 1.58, "CCSD(T)": 1.52}, {"member": "e⁻ + GeH(NMe2) → Ge(NMe2)⁻ + H", "note": "The singlet of Ge(NMe2)⁻ lies too close to its triplet to be sure of its spin.", "ωB97M-V": 2.68, "PBE0-D3(BJ)": 2.45, "r²SCAN-D4": 2.42, "B2GP-PLYP-D3(BJ)": 2.62, "CCSD(T)": 2.65}, {"member": "e⁻ + GeH(NMe2)2 → Ge(NMe2)2⁻ + H", "ωB97M-V": 1.24, "PBE0-D3(BJ)": 1.23, "r²SCAN-D4": 1.26, "B2GP-PLYP-D3(BJ)": 1.24, "CCSD(T)": 1.24}], "agreement": {"margin": 0.05, "all methods": {"on_each_member's_sign": {"agree": 3, "disagree": 0}, "on_each_pair's_order": {"agree": 3, "disagree": 0}}, "PBE0-D3(BJ) against ωB97M-V": {"on_each_member's_sign": {"agree": 3, "disagree": 0}, "on_each_pair's_order": {"agree": 3, "disagree": 0}, "mean_difference": -0.157, "mean_absolute_difference_as_percent_of_the_mean_size": 8.4, "mean_absolute_difference_in_changes_between_members_as_percent_of_their_mean_size": 15.3}, "r²SCAN-D4 against ωB97M-V": {"on_each_member's_sign": {"agree": 3, "disagree": 0}, "on_each_pair's_order": {"agree": 3, "disagree": 0}, "mean_difference": -0.173, "mean_absolute_difference_as_percent_of_the_mean_size": 10.1, "mean_absolute_difference_in_changes_between_members_as_percent_of_their_mean_size": 20.8}, "B2GP-PLYP-D3(BJ) against ωB97M-V": {"on_each_member's_sign": {"agree": 3, "disagree": 0}, "on_each_pair's_order": {"agree": 3, "disagree": 0}, "mean_difference": -0.0433, "mean_absolute_difference_as_percent_of_the_mean_size": 2.3, "mean_absolute_difference_in_changes_between_members_as_percent_of_their_mean_size": 4.9}, "CCSD(T) against ωB97M-V": {"on_each_member's_sign": {"agree": 3, "disagree": 0}, "on_each_pair's_order": {"agree": 3, "disagree": 0}, "mean_difference": -0.0533, "mean_absolute_difference_as_percent_of_the_mean_size": 2.9, "mean_absolute_difference_in_changes_between_members_as_percent_of_their_mean_size": 9.0}}}]}